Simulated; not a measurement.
{"formula": "NiTe2", "space_group": "Pa-3", "property": "surface energy and work function", "of": {"face": "(2 1 0)", "terminations": ["2 Te, with Ni at 0.36 Å beneath it as cut", "Ni, with 2 Te at 1.09 Å beneath it as cut"]}, "method": {"name": "r²SCAN on a slab", "program": "dft"}, "notes": ["The cut breaks 10.7 Ni–Te (2.67 to 2.69 Å) and 2.1 Te–Te (2.85 Å) bonds per nm², for the two new faces together.", "The slab's two sides differ, so its energy and stress are their means, and any pair of numbers is in the order of the terminations.", "The slab is bare and stoichiometric. A learned potential (PET-OMat) chose its cut and starting positions, from which r²SCAN relaxed it, with its middle held.", "The values leave out spin–orbit coupling.", "The remaining notes are on the crystal's structure and ground state.", "A real form can lie above another if it is made at high pressure or temperature. DFT can also misrank two forms, as r²SCAN puts rutile above anatase, and hcp Co above bcc."], "caution": "Some of these results are doubtful; see the notes after them.", "values": {"mean_surface_energy_J_per_m2": null, "work_function_eV": null}, "structure": {"cell": {"a": 6.47}, "sites": [["Ni", "4a", 0, 0, 0], ["Te", "8c", 0.3726, 0.3726, 0.3726]], "relaxed_in": "r²SCAN", "starting_structure": "a calculated one from the Materials Project", "slab": {"atoms": 48, "thickness_A": 11.6, "surface_cell": {"a": 6.45, "b": 14.51, "gamma": 90.0}}}, "ground_state": {"method": "r²SCAN", "program": "dft", "energy_above_hull_meV_per_atom": 63, "magnetic_order": "antiferromagnetic"}, "notes_on_the_results": {"notes": ["The slab, or the cell that it's set against, may not have kept the crystal's state of spins and orbitals. So its figures are unreliable, and none is given as a value.", "The remaining notes are on the crystal's structure and ground state.", "The crystal lies 63 meV per atom above another structure of this formula, a measured one (COD 1539163) in space group P-3m1.", "Only some starts reach its moments, and DFT often gives such a metal moments that the real one lacks, so this one's may not be real.", "In its magnetic order, a distortion strains the crystal by up to 0.5%, which is averaged out in the structure that is given."], "on_the_method": {"known_error": "None applies, since it gives no value."}}, "run_times": {"this_property": ["The learned potential PET-OMat, first guess at the structure, which DFT may not use (12 atoms): 8 s on 4 vCPUs (Intel Xeon).", "The learned potential PET-OMat, screening and relaxations of candidate slabs, 3 runs (at most 96 atoms): from 83 s (1 face) to 2.7 min (8 faces) on 16 vCPUs, summing to 5.7 min.", "r²SCAN relaxation in a fixed cell, 11 runs (spin-polarised, cell with vacuum): from 4.2 min (24 atoms, 36 k-points, 5 steps) to 13 min (24 atoms, 36 k-points, 10 steps) on 16 vCPUs, summing to 91 min.", "r²SCAN single point, 9 runs (spin-polarised): from 51 s (12 atoms, 891 k-points) to 11 min (36 atoms, 54 k-points, cell with vacuum) on 16 vCPUs, summing to 34 min.", "Together these used 35 vCPU-hours.", "These runs were for 6 cuts of its faces together."]}}